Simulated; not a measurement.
{"formula": "FeSb4O12", "space_group": "P1", "property": "magnetic ordering temperature, exchange couplings and magnons", "method": {"name": "r²SCAN+U (U = 2.5 eV on Fe) fit to collinear orders' energies, with a classical Monte Carlo", "program": "The DFT code and UppASD 6.0.2", "known_error": "On oxides and fluorides with a U it was mostly too low, and came within a quarter of the measured ordering temperature for 7 of 9 in our first test but only 1 of 11 in a second, where it gave 0.1 to 2 times the measured one, and it was far too high for a ferromagnetic iodide."}, "notes": ["These values belong to the calculated collinear order, which may well not be the real one, and another order would have others.", "The couplings are from the energies of collinear orders, with the relaxed crystal held. 14 runs were made, in cells of up to 34 atoms. The k-meshes have 48 to 54 points.", "The Curie–Weiss temperature is much rougher than an ordering temperature, and can have the wrong sign where couplings compete.", "With the same couplings, quantum spins S would have mean-field and Curie–Weiss temperatures (S + 1)/S times as large as these classical ones.", "With a U the couplings and magnons may still be too strong. Classical spins order too low, which can hide that in the temperature.", "The values leave out spin–orbit coupling.", "The remaining notes are on the crystal's structure and ground state.", "In our tests on oxides, the gap in r²SCAN with a U missed measured ones by 0.5 eV on average, and was about as often too wide as too narrow.", "r²SCAN+U can choose the wrong magnetic order, or give one to a crystal that really has none."], "caution": "Some of these results are doubtful; see the notes after them.", "structure": {"cell": {"a": 5.125, "b": 5.425, "c": 7.436, "alpha": 85.14, "beta": 89.83, "gamma": 88.48}, "sites": [["Fe", "1a", 0.0037, 0.004, 0.0031], ["Sb", "1a", 0.0041, 0.5937, 0.7847], ["Sb", "1a", 0.4927, 0.1238, 0.2956], ["Sb", "1a", 0.5003, 0.1108, 0.7778], ["Sb", "1a", 0.971, 0.5799, 0.3016], ["O", "1a", 0.1048, 0.6335, 0.0491], ["O", "1a", 0.1777, 0.9247, 0.7584], ["O", "1a", 0.1577, 0.2688, 0.3536], ["O", "1a", 0.3061, 0.782, 0.357], ["O", "1a", 0.3251, 0.4282, 0.7287], ["O", "1a", 0.3586, 0.111, 0.041], ["O", "1a", 0.627, 0.0991, 0.5374], ["O", "1a", 0.6531, 0.4361, 0.2262], ["O", "1a", 0.7174, 0.8194, 0.8676], ["O", "1a", 0.806, 0.9233, 0.2258], ["O", "1a", 0.8168, 0.2863, 0.8692], ["O", "1a", 0.8632, 0.6153, 0.5452]], "relaxed_in": "r²SCAN+U (U = 2.5 eV on Fe)", "starting_structure": "a calculated one from the Alexandria database"}, "values": {"neel_temperature_K": null}, "ground_state": {"method": "r²SCAN+U", "program": "dft", "energy_above_hull_meV_per_atom": 114, "magnetic_order": "antiferromagnetic"}, "notes_on_the_results": {"notes": ["The fit is too poor for any of the figures below to be given as a value. Such a misfit comes from couplings of more than two spins, from orbitals that are filled differently in different orders, or from longer couplings than could be fitted.", "They are fitted to E = −Σ J e·e over pairs of unit vectors, so a positive J favours parallel spins. There are 6 couplings, out to 9.0 Å, which take in those of longer bonds. Of the couplings, 3 are too small to tell from none, and taken as none. The fit has no separate term for one bond within that reach. The fit misses the energies by 0.41 meV per spin, where those energies span 6.5 meV per spin. The spins are Fe 4.0 μB, by the orders' net moments.", "The chief couplings in meV, each with the first atom's number of such neighbours and how their spins lie: Fe–Fe +1.73 (2 at 5.13 Å, opposed), +0.51 (2 at 5.42 Å, parallel), +1.03 (2 at 9.02 Å, parallel).", "All of one atom's couplings add up to: Fe −0.36 meV. In such a sum each counts as positive where it favours this order. In the model, parallel spins lie 3.5 meV per spin below this order, with the structure held.", "Cooled in UppASD, the model ends in another collinear order, 3.5 meV per spin below this order. In that state the Fe–Fe pairs at 5.13 Å that are opposed in this order have a mean cosine of +1.00.", "In a classical Monte Carlo (UppASD) the cooled state orders at 17 K, against 25 K in mean field. That state isn't the collinear order that was calculated. The Curie–Weiss temperature is +25 K."]}, "run_times": {"this_property": ["r²SCAN+U single point, 14 runs (34 atoms, spin-polarised): from 34 s to 50 s (both of those: 48 k-points) on 16 vCPUs (AMD EPYC), summing to 9.6 min.", "UppASD, classical Heisenberg Monte Carlo temperature scan with the model's ground state (2 spins and 6 couplings per cell, supercells of some thousands of spins): 21 s on 16 vCPUs (Intel Xeon).", "Together these used 2.7 vCPU-hours."]}}